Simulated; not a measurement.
{"film": "amorphous In–Zn oxide (In:Zn = 1:1)", "defect": "an oxygen vacancy", "method": "Plane-wave PAW DFT in VASP 6.6.1, with the potentials In_d, Ga_d_GW, Zn, O and H, at 450 eV, in a periodic amorphous cell of about 72 metal atoms, made self-consistent at the one k-point (¼, ¼, ¼). Each run begins with a rough one in PBEsol, which in a charged cell gives a BRMIX warning, as it starts from neutral atoms. Every run is a single point at a structure that r²SCAN relaxed in our DFT code, in a cell that a learned potential had quenched. A defect's structure is a minimum from a search about one site. It needn't be the lowest there, nor its charge the stable one. The cell has one defect for about 100 O, and a uniform background cancels any charge. Its O are matched to the perfect film's by the least movement, which also names any vacant site, and a distance from the defect is from the nearest of that site and its H. r²SCAN and LAK are meta-GGAs, and HSE06 is a screened hybrid. A shift is a core electron's binding energy, as XPS sees it, less its element's mean in the perfect cell. An initial-state shift has no hole, and is that of the depth of r²SCAN's 1s level, for the metals too. A shift with the hole comes from the cost in total energy of taking an electron from one atom's O 1s, In 3d, Ga 2p or Zn 2p shell and out of the cell, while the valence electrons relax, without spin, and the atoms and the other core electrons are held. That cost less the 1s level's depth is set against its mean over eight O, or two atoms of that metal, drawn at random from the perfect cell, and the difference is added to the initial-state shift. A defect's cell is aligned with the perfect one on the levels of the half of the atoms that lie furthest from the defect. The atoms described are any hydroxyl's O, the nearest metal to any H on metal and, where electrons are trapped, the nearby metal or pair of metals whose spheres gain most s electrons in r²SCAN. Beside an H, those must also match the metals that hold the electrons in our DFT code. If that leaves no O or no metal, the most changed one is added, which is that within 4 Å whose 1s level the defect moves most, up or down. In, Ga and Zn count as bonded to O within 2.65, 2.35 and 2.5 Å, and to H within 2.45, 2.2 and 2.25, and H to O within 1.3.", "film's_making": "The film is modelled by 7 cubic, periodic and stoichiometric cells of 162 atoms, with no surface and no hydrogen of their own. A learned potential cooled each from a melt, at 10 K/ps from 1,900 to 700 K, at no pressure. 5 more of this film's cells were dropped for beginning to crystallise. r²SCAN relaxed the cells to zero pressure, though a cube keeps a shear stress of about 1 GPa, and aged them: it put a vacancy (neutral, and +2) or a proton at each O, or a hydride beside each metal atom, relaxed, undid that and relaxed again, and kept any form that was over 0.04 eV lower with no O–O or metal–metal bond. A wider search can still find lower ones. A sputtered or ALD film isn't made so, and its structure may differ.", "known_errors": "An initial-state shift can have the wrong sign beside a defect: in our first 450 or so defects, r²SCAN's hole added 0.4 to 1.0 eV at a hydroxyl, and took 0.3 to 1.0 eV from a metal with trapped electrons, 0.2 ± 0.1 from a hydride's metal and 0.1 ± 0.2 from an O beside a vacancy. Beside a charged defect that was alone, with no free carriers, the shifts would be roughly 0.2 eV higher for each positive charge and lower for each negative one, which can be 100% of them, and that isn't added. The few drawn atoms leave the zero of the shifts with a hole unsure by about 0.04 eV, or 8% of a shift of 0.5 eV. In five defects' cells, a cutoff of 600 eV or four k-points moved r²SCAN's shifts by at most 0.01 eV, or 2% of their mean size. Between gases, such shifts were within about 5% of those of PySCF with all electrons, though each metal had only two or three gases. No larger cell was tried, and no second code has repeated a film.", "lab_check": "Against hydroxyls' measured O 1s shifts in eight crystalline hydroxides and oxyhydroxides, r²SCAN's were 14% (0.16 eV) off on average, mostly too small, which passes our bar of 25%. LAK's and HSE06's were 12% off. In amorphous InGaZnO₄, ZnGa₂O₄ and ZnAl₂O₄, seven separations of O 1s from a metal's line, less the same in that metal's own oxide, were 92% (0.23 eV) off in r²SCAN, which misses that bar, though the sources themselves scatter by 0.1 to 0.3 eV. The shifts of metal–metal bonds in GaSe and InSe had the right sign and were 33% too small, but are too few for a test. No shift at a vacancy or a hydride was checked.", "series": "XPS shifts: oxygen vacancies in amorphous In–Zn oxide (In:Zn = 1:1)", "cell": {"name": "cell 6, site 148", "atoms_with_no_defect": "In36 Zn36 O90", "side_Å": 12.78, "film's_density_g/cm³": 6.32}, "charge": "0", "metals_about_the_vacant_site_in_the_perfect_film": "In2Zn2", "atoms_within_4_Å_of_the_defect_or_described_below,_by_their_numbers_in_this_cell,_xyz_in_Å": "the vacant site: 0.00 0.00 0.00; Zn 40: -1.34 0.73 -0.74; In 5: 1.30 1.27 -0.31; In 32: 0.31 -1.68 -1.15; Zn 43: 0.02 -0.79 2.15; O 105: -0.16 -2.28 0.93; O 98: 1.33 0.93 2.12; O 107: -2.90 -0.18 0.19; Zn 39: -2.14 -2.01 0.56; O 80: 2.46 -1.34 -1.07; O 85: -1.68 2.53 0.35; O 130: -1.84 -2.11 -1.42; O 114: -1.52 0.31 2.82; O 156: -1.57 1.37 -2.53; O 78: 0.51 -1.00 -3.13; O 73: 1.57 2.20 -2.28; O 153: 1.28 3.29 0.33; In 3: -2.99 1.37 1.59; Zn 69: -0.23 1.64 3.31; O 133: 3.47 1.35 -0.50; In 9: 0.40 1.09 -3.63", "about_this_form": ["In r²SCAN this form's highest filled level lies 0.3 to 0.7 eV under the conduction edge. "], "atoms": [{"line": "O 1s of atom 105", "is": "the most changed O within 4 Å", "neighbours_(and_how_many_O_each_metal_has)": "Zn at 1.93 Å (4 O), Zn at 2.04 Å (4 O), In at 2.21 Å (5 O), In at 2.47 Å (6 O)", "from_the_defect_Å": 2.46, "in_the_perfect_film": "Zn at 2.00 Å (4 O), Zn at 2.06 Å (4 O), In at 2.24 Å (6 O), In at 2.29 Å (6 O)", "moved_from_there_Å": 0.28, "initial-state_shift_in_r²SCAN_eV": 0.38, "of_which_the_change_from_the_perfect_film_eV": 0.39, "shift_with_the_hole_eV": {"r²SCAN": 0.13, "LAK": 0.14, "HSE06": 0.11}}, {"line": "In 3d of atom 5", "is": "a metal with a share of the trapped electrons", "neighbours": "O at 2.13, 2.17, 2.19 and 2.45 Å; nearest metal Zn at 2.73 Å", "from_the_defect_Å": 1.84, "in_the_perfect_film": "O at 2.07, 2.10, 2.11, 2.13 and 2.24 Å; nearest metal In at 3.07 Å", "moved_from_there_Å": 0.32, "s_electrons_gained_in_r²SCAN": 0.11, "initial-state_shift_in_r²SCAN_eV": 0.2, "of_which_the_change_from_the_perfect_film_eV": 0.44, "shift_with_the_hole_eV": {"r²SCAN": -0.44, "LAK": -0.45, "HSE06": -0.49}}], "other_atoms_within_4_Å": {"columns": "the atom (and its neighbours), its distance from the defect in Å, its initial-state shift in r²SCAN, and the change in that from the perfect film, in eV", "rows": ["Zn 40 (3 O, was 4 O) 1.70 0.84 0.69", "In 32 (5 O, was 6 O) 2.06 -0.01 0.39", "Zn 43 (4 O) 2.29 0.58 0.18", "O 98 (In2Zn3, was In2Zn2) 2.67 0.21 0.30", "O 107 (In2Zn2) 2.91 -0.26 0.03", "Zn 39 (4 O) 2.99 0.15 -0.10", "O 80 (In3Zn) 3.00 -0.26 0.09", "O 85 (In3Zn) 3.05 0.09 0.13", "O 130 (In2Zn2) 3.14 -0.05 0.03", "O 114 (InZn3) 3.22 0.47 0.13", "O 156 (In2Zn) 3.28 -0.21 -0.07", "O 78 (In2Zn2) 3.32 -0.15 0.05", "O 73 (In3Zn, was In3) 3.53 -0.50 -0.04", "O 153 (In2Zn) 3.55 -0.39 -0.05", "In 3 (6 O) 3.65 -0.25 0.04", "Zn 69 (4 O) 3.70 0.12 0.14", "O 133 (In4) 3.75 -0.27 -0.08", "In 9 (6 O) 3.82 -0.37 0.05"]}, "initial-state_shifts_in_r²SCAN_of_the_cell's_89_O": {"mean_change_from_the_perfect_film_of_the_12_within_4_Å_eV": 0.08, "greatest_eV": {"here": 0.61, "at_the_same_sites_in_the_perfect_film": 0.5}, "number_over_+0.8_eV": {"here": 0, "at_the_same_sites_in_the_perfect_film": 0}}, "mean_seconds_for_one_hole_on_16_vCPUs,_with_the_last_two_starting_from_r²SCAN's_orbitals": {"the start in PBEsol": 192, "r²SCAN": 354, "LAK": 450, "HSE06": 1916}, "run_times": ["r²SCAN ground state, with core levels and field gradients, in VASP, 2 runs (161 to 162 atoms): 498 to 517 s each on 16 vCPUs (AMD EPYC, Intel Xeon).", "single points with a core hole in r²SCAN, then LAK, then HSE06, in VASP, 2 runs (161 atoms): 2,398 to 3,430 s each on 16 vCPUs (AMD EPYC, Intel Xeon).", "LAK ground state, with core levels and field gradients, in VASP (161 atoms): 753 s on 16 vCPUs (AMD EPYC).", "HSE06 ground state, with core levels and field gradients, in VASP (161 atoms): 1,787 s on 16 vCPUs (Intel Xeon)."]}